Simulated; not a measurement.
{"formula": "Sc3HfZn4", "space_group": "P4/mmm", "property": "Bader charges", "method": {"name": "r²SCAN, with Bader's analysis of the density", "program": "our DFT code", "known_error": "In our tests on over 100 crystals, our DFT code's and VASP's mean charges of an element differed by 0.01 e in the median, and by about 0.3 e at most, in perchlorates, where our DFT code's match a calculation with all the electrons."}, "notes": ["Sites are numbered by element in the order of the structure's list, and are given only where an element's atoms differ by 0.05 e or more.", "A Bader charge is not an oxidation state: in a salt it's usually smaller, and in an alloy it also counts how the atoms share the space.", "Our own script averages the atoms' charges, and gives any maximum of the density on a bond between two like atoms of a non-metal or metalloid to those atoms.", "Electrons between the atoms, as in an electride, count as an atom's unless the density has a maximum there.", "The values leave out spin–orbit coupling."], "values": {"mean_charges_e": {"Sc": 1.45, "Hf": 1.08, "Zn": -1.35}, "charges_of_unlike_sites_e": {"Zn1": -1.47, "Zn2": -1.24}, "mean_basin_volumes_Å3": {"Sc": 12.2, "Hf": 17.2, "Zn": 23.0}}, "structure": {"cell": {"a": 3.305, "c": 13.361}, "sites": [["Sc", "1a", 0, 0, 0], ["Sc", "2g", 0, 0, 0.2517], ["Hf", "1b", 0, 0, 0.5], ["Zn", "2h", 0.5, 0.5, 0.1275], ["Zn", "2h", 0.5, 0.5, 0.3771]], "relaxed_in": "r²SCAN", "starting_structure": "a calculated one from the Alexandria database"}, "ground_state": {"method": "r²SCAN", "program": "our DFT code", "energy_above_hull_meV_per_atom": 11, "magnetic_order": "none"}, "run_times": {"this_property": ["Our DFT code, r²SCAN single point with Bader charges (8 atoms, 676 k-points): 27 s on 4 vCPUs (AMD EPYC)."]}}